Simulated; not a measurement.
{"subject": "Diffusion of one Co adatom at a close-packed step of Rh(100)", "series": ["Adatoms at a close-packed step of Rh(100), in which the adatom changes", "Co adatoms at a close-packed step of metals' fcc (100) faces, in which the substrate's metal changes"], "substrate": "The cell has Rh₈₀ and one adatom, in 10.69 × 12.25 Å at 84°, and is 23.4 Å high. It was cut from the fcc crystal (a = 3.780 Å in PBEsol), with close-packed rows along x, and its lowest 40 atoms are held. The slab is the vicinal (9 1 1) face, whose straight steps have no kinks and lie only four or five rows apart. The clean slab was relaxed in each semilocal method, also from one random shake, which found nothing lower by over 0.02 eV. No other reconstruction was tried, whatever the real face does.", "method": {"PBEsol": "Plane-wave PAW in the DFT code, with a cutoff of 420 eV (the middle of a smooth one), 3 × 3 k-points centred on Γ, Gaussian smearing of 0.15 eV extrapolated to zero, and a dipole correction. Spin is collinear, with a free moment. Each site and saddle is converged to 0.03 eV/Å on DFT's own forces, and each saddle's DFT curvature along its path is negative or nearly zero, unless a doubt says otherwise. Forces had an SCF tolerance of 1e-6 eV an atom, which is looser than the default. Each energy had the default, and the program's search for lower electronic states. In a magnetic slab that search keeps the order of the slab's moments.", "r²SCAN+rVV10": "Converged in the same way at its own lattice constant (+0.2%), with a cutoff of 510 eV. Its points began at PBEsol's, and it had no search of its own for other sites or paths.", "RPBE": "Converged in the same way at its own lattice constant (+1.9%), with a cutoff of 420 eV. Its points began at PBEsol's, and it had no search of its own for other sites or paths.", "search": "The learned potential PET-OMat-S v1.0.0, corrected to this case's 30 PBEsol points, proposed the structures. From 23 unlike places it found 4 sites and traced 6 paths between sites, and 1 exchange with one surface atom, of which DFT followed the lowest if it came within about 0.6 eV of the hops. Every energy here is DFT's, but which sites a saddle joins, and the stability of each point in other directions, rest on that corrected potential.", "left_out": "The energies have no zero-point or thermal part, and no spin–orbit coupling. The cell is neutral, and the surface has no defects but those named."}, "known_errors": ["Against 5 measured barriers along steps, r²SCAN+rVV10's median error is 35% (0.27 eV), and against 10 measured Ehrlich–Schwoebel barriers it is 0.15 eV (120% of their mean size), with 0.68 eV the worst. PBEsol's are 39% and 136%, and RPBE's 30% and 98%. Always guessing the median measured value would err by 18% and 0.05 eV (44%), so both miss our marks. It was noticed afterwards that one measured descent probably counts from a trap at the step's brink. Counted so, r²SCAN+rVV10's median error falls to 0.10 eV (85%), which still misses. Real steps have kinks, at which descent can be easier. On flat faces, mostly of metals, r²SCAN+rVV10's barriers have a median error of 26% against 87 measurements, which misses our mark of 20%.", "Against 26 measured adsorption energies of metal atoms, nearly all on metals, r²SCAN+rVV10's median error is 26% (0.53 eV; always guessing the measured median gives 15%), and it binds too strongly in 21. That misses our mark of 10%.", "A harder search from other starts, begun on another potential, was made for 7 random cases of this sort (1 slower one had not ended, and may do worse). It changed none of 27 barriers by over 0.03 eV, and 1 more had a value in only one of the searches. Rearranged structures are only met by chance, and it met one over 0.1 eV below the usual search's lowest in none of those cases.", "In 4 random cases at steps, one more layer with a finer k-mesh and more vacuum changed barriers by a mean of 0.02 eV (4% of their mean size) and at most 0.05 eV, and adsorption energies by a mean of 0.01 eV (1% or less of their mean size) and at most 0.01 eV. It changed one case's Ehrlich–Schwoebel barriers by more, from +0.09 to -0.06 eV by a hop, and from -0.07 to -0.16 by exchange. Wider terraces weren't tried. "], "meanings": "An adsorption energy is from the clean slab and the free atom, and is negative where the atom binds. The terrace's hop runs along the step, between the first and second rows behind the edge's own. A barrier for descending counts from the lowest site at the brink, or from the terrace's if the brink has none. An Ehrlich–Schwoebel barrier is the descent's saddle less that of the terrace's hop. In an exchange the adatom takes the place of an atom of the edge, and pushes it out to the step's foot. Exchange on the terrace and along the foot isn't covered, though on some (100) faces it is the terrace's easier move.", "doubts": ["Some of these results are doubtful; see the notes after them."], "energies_eV": {"barrier for hopping on the terrace": {"PBEsol": 0.925, "r²SCAN+rVV10": 0.857, "RPBE": 0.808}, "barrier for hopping along the step's foot": {"PBEsol": 0.779, "r²SCAN+rVV10": 0.603, "RPBE": 0.653}, "barrier for descending by a hop": {"PBEsol": 1.255, "r²SCAN+rVV10": 1.188, "RPBE": 1.013}, "Ehrlich–Schwoebel barrier, by a hop": {"PBEsol": 0.445, "r²SCAN+rVV10": 0.443, "RPBE": 0.322}, "barrier for descending by exchange": {"PBEsol": 0.995, "r²SCAN+rVV10": 1.05, "RPBE": 0.871}, "Ehrlich–Schwoebel barrier, by exchange": {"PBEsol": 0.185, "r²SCAN+rVV10": 0.305, "RPBE": 0.18}, "energy at the step's foot, from the terrace": {"PBEsol": -0.375, "r²SCAN+rVV10": -0.32, "RPBE": -0.281}, "adsorption energy at the step's foot": {"PBEsol": -5.481, "r²SCAN+rVV10": -4.849, "RPBE": -4.106}}, "agreement_between_methods": ["The barrier for hopping along the step's foot spans 0.176 eV among these 3 methods, or 26% of their mean size.", "The adsorption energy at the step's foot spans 1.375 eV among these 3 methods, or 29% of their mean size.", "Of descent by a hop and descent by exchange, descent by exchange is lower in PBEsol, r²SCAN+rVV10 and RPBE.", "They agree on the sign of each energy that more than one of them gives."], "rates_per_second": {"about": "At 25, 100, 250 and 400 °C, for crossing one copy of that saddle from the site that its barrier counts from, by transition-state theory with no tunnelling or recrossing. Every method takes PBEsol's prefactors, which treat the adatom alone, on a held slab, as a quantum harmonic oscillator. The prefactors haven't been checked against measurements, and an error of 0.1 eV in a barrier changes a rate 49-fold at 25 °C and 5.6-fold at 400 °C.", "hopping on the terrace": {"prefactor": "3.5e12, 3.5e12, 3.4e12, 3.4e12 (from vibrations of 4.5, 4.5 and 6.3 THz at the site, and 5.2 and 7.0 THz across the saddle)", "PBEsol": "8.0e-4, 1.1e0, 4.2e3, 4.1e5", "r²SCAN+rVV10": "1.1e-2, 9.2e0, 1.9e4, 1.3e6", "RPBE": "7.6e-2, 4.2e1, 5.7e4, 3.1e6", "fastest_over_slowest": "95, 38, 13, 7.5"}, "hopping along the step's foot": {"prefactor": "7.6e12, 7.6e12, 7.5e12, 7.5e12 (from vibrations of 4.6, 4.6 and 6.3 THz at the site, and 2.6 and 6.9 THz across the saddle)", "PBEsol": "5.2e-1, 2.3e2, 2.3e5, 1.1e7", "r²SCAN+rVV10": "4.9e2, 5.4e4, 1.2e7, 2.3e8", "RPBE": "7.0e1, 1.1e4, 3.8e6, 9.6e7", "fastest_over_slowest": "9.4e2, 2.4e2, 50, 21"}, "descending by a hop": {"prefactor": "3.7e12, 3.7e12, 3.7e12, 3.7e12 (from vibrations of 4.2, 4.5 and 6.3 THz at the site, and 4.7 and 6.8 THz across the saddle)", "PBEsol": "2.3e-9, 4.2e-5, 3.0e0, 1.5e3", "r²SCAN+rVV10": "3.1e-8, 3.3e-4, 1.3e1, 4.7e3", "RPBE": "2.8e-5, 7.7e-2, 6.4e2, 9.6e4", "fastest_over_slowest": "1.2e4, 1.9e3, 2.1e2, 65"}, "descending by exchange": {"prefactor": "3.5e12, 3.5e12, 3.4e12, 3.4e12 (assumed to be that for hopping on the terrace, so these rates may be tenfold off or more)", "PBEsol": "5.2e-5, 1.3e-1, 9.0e2, 1.2e5", "r²SCAN+rVV10": "6.2e-6, 2.3e-2, 2.6e2, 4.7e4", "RPBE": "6.5e-3, 5.9e0, 1.4e4, 1.0e6", "fastest_over_slowest": "1.1e3, 2.6e2, 53, 22"}}, "sites_and_saddles_in_PBEsol": {"terrace site": {"nearest_neighbours_A": "2 Rh at 2.39, 2 Rh at 2.41", "distance_beyond_the_edge's_row_A": -3.94, "height_over_the_edge's_row_A": 1.55, "most_displaced_atom_of_the_slab": "Rh, by 0.06 Å", "adatom's_Bader_charge_e": 0.3, "adatom's_Hirshfeld_moment_muB": 2.18, "cell's_moment_muB": 3.55, "change_in_the_work_function_eV": -0.21, "atoms_around_the_adatom_A": "Co 0.00 0.00 0.00; Rh -1.36 1.54 -1.23; Rh 1.36 1.54 -1.23; Rh -1.35 -1.14 -1.63; Rh 1.35 -1.14 -1.63; Rh 0.00 0.46 -3.26"}, "saddle on the terrace": {"energy_over_the_terrace_site_eV": 0.925, "nearest_neighbours_A": "2 Rh at 2.24", "distance_beyond_the_edge's_row_A": -3.95, "height_over_the_edge's_row_A": 1.77, "most_displaced_atom_of_the_slab": "Rh, by 0.12 Å", "adatom's_Bader_charge_e": 0.29, "adatom's_Hirshfeld_moment_muB": 2.14, "cell's_moment_muB": 3.42, "change_in_the_work_function_eV": -0.3, "adatom's_rough_share_of_the_motion_along_the_path": 0.98, "atoms_around_the_adatom_A": "Co 0.00 0.00 0.00; Rh 0.00 1.68 -1.47; Rh 0.00 -1.18 -1.90; Rh 2.67 -1.07 -1.86; Rh -2.67 -1.07 -1.86; Rh 2.67 1.58 -1.48; Rh -2.67 1.58 -1.48; Rh 1.34 0.51 -3.47; Rh -1.34 0.51 -3.47"}, "site at the brink": {"energy_over_the_terrace_site_eV": 0.115, "nearest_neighbours_A": "2 Rh at 2.40, 2 Rh at 2.43", "distance_beyond_the_edge's_row_A": -1.3, "height_over_the_edge's_row_A": 1.54, "most_displaced_atom_of_the_slab": "Rh, by 0.05 Å", "adatom's_Bader_charge_e": 0.28, "adatom's_Hirshfeld_moment_muB": 2.15, "cell's_moment_muB": 3.28, "change_in_the_work_function_eV": -0.22, "atoms_around_the_adatom_A": "Co 0.00 0.00 0.00; Rh 1.36 -1.10 -1.64; Rh -1.36 -1.10 -1.64; Rh -1.36 1.53 -1.30; Rh 1.36 1.53 -1.30; Rh 0.00 0.50 -3.28"}, "saddle of the descent by a hop": {"energy_over_the_terrace_site_eV": 1.37, "nearest_neighbours_A": "2 Rh at 2.25", "distance_beyond_the_edge's_row_A": 0.78, "height_over_the_edge's_row_A": 1.62, "most_displaced_atom_of_the_slab": "Rh, by 0.09 Å", "adatom's_Bader_charge_e": 0.27, "adatom's_Hirshfeld_moment_muB": 2.16, "cell's_moment_muB": 2.63, "change_in_the_work_function_eV": -0.35, "adatom's_rough_share_of_the_motion_along_the_path": 0.97, "atoms_around_the_adatom_A": "Co 0.00 0.00 0.00; Rh -1.41 -0.50 -1.68; Rh 1.41 -0.50 -1.68; Rh 0.00 1.13 -3.16; Rh 1.35 -3.12 -2.08; Rh -1.35 -3.13 -2.08; Rh 0.00 -1.55 -3.67"}, "saddle of the descent by exchange": {"energy_over_the_terrace_site_eV": 1.11, "nearest_neighbours_A": "1 Rh at 2.21, 1 Rh at 2.25, 1 Rh at 2.32, 1 Rh at 2.54, 1 Rh at 2.57", "distance_beyond_the_edge's_row_A": -0.95, "height_over_the_edge's_row_A": 0.8, "most_displaced_atom_of_the_slab": "Rh, by 0.97 Å, with its neighbours 1 Co at 2.21, 1 Rh at 2.47, 1 Rh at 2.57, 1 Rh at 2.61 Å", "adatom's_Bader_charge_e": 0.25, "adatom's_Hirshfeld_moment_muB": 1.76, "cell's_moment_muB": 2.62, "change_in_the_work_function_eV": -0.05, "adatom's_rough_share_of_the_motion_along_the_path": 0.42, "atoms_around_the_adatom_A": "Co 0.00 0.00 0.00; Rh -1.10 1.91 -0.21; Rh -1.02 -1.77 -0.95; Rh 1.93 1.14 -0.61; Rh 1.77 -1.54 -0.96; Rh 0.41 0.05 -2.54; Rh -2.22 0.05 -2.56; Rh 0.44 2.72 -2.10; Rh -3.55 1.12 -0.64; Rh 0.43 -2.60 -2.99; Rh -3.60 -1.54 -1.01; Rh 3.11 0.05 -2.61; Rh -2.26 2.74 -2.23"}, "site at the step's foot": {"energy_over_the_terrace_site_eV": -0.375, "nearest_neighbours_A": "2 Rh at 2.41, 2 Rh at 2.46, 1 Rh at 2.63", "distance_beyond_the_edge's_row_A": 2.67, "height_over_the_edge's_row_A": -0.22, "most_displaced_atom_of_the_slab": "Rh, by 0.05 Å", "adatom's_Bader_charge_e": 0.32, "adatom's_Hirshfeld_moment_muB": 2.06, "cell's_moment_muB": 3.01, "change_in_the_work_function_eV": -0.09, "atoms_around_the_adatom_A": "Co 0.00 0.00 0.00; Rh 1.38 -1.03 -1.68; Rh -1.38 -1.03 -1.68; Rh -1.35 1.59 -1.31; Rh 1.34 1.60 -1.31; Rh 0.00 -2.62 -0.19; Rh 0.00 0.57 -3.36; Rh 2.69 -2.68 -0.18; Rh -2.69 -2.68 -0.18"}, "saddle along the step's foot": {"energy_over_the_terrace_site_eV": 0.404, "nearest_neighbours_A": "1 Rh at 2.27, 2 Rh at 2.57, 1 Rh at 2.59", "distance_beyond_the_edge's_row_A": 2.27, "height_over_the_edge's_row_A": 0.2, "most_displaced_atom_of_the_slab": "Rh, by 0.18 Å", "adatom's_Bader_charge_e": 0.33, "adatom's_Hirshfeld_moment_muB": 2.13, "cell's_moment_muB": 3.17, "change_in_the_work_function_eV": -0.12, "adatom's_rough_share_of_the_motion_along_the_path": 0.96, "atoms_around_the_adatom_A": "Co 0.00 0.00 0.00; Rh 0.00 -0.60 -2.19; Rh 1.32 -2.14 -0.51; Rh -1.32 -2.14 -0.51; Rh 0.00 2.01 -1.63; Rh 2.69 -0.55 -2.02; Rh -2.69 -0.55 -2.02; Rh 2.67 2.06 -1.69; Rh -2.67 2.06 -1.69; Rh 1.34 1.04 -3.72; Rh -1.35 1.04 -3.72; Rh 0.00 -3.24 -2.50"}}, "clean_surface": {"work_function_eV": {"PBEsol": 5.1, "r²SCAN+rVV10": 5.05, "RPBE": 4.79}, "largest_Hirshfeld_moment_of_an_atom_muB": {"PBEsol": 0.0, "r²SCAN+rVV10": 0.63, "RPBE": 0.0}}, "free_atom": {"moment_muB": {"PBEsol": 3.0, "r²SCAN+rVV10": 3.0, "RPBE": 3.0}}, "notes_on_the_results": {"doubts": ["For the terrace site, the program warned in r²SCAN+rVV10 that a lower magnetic order may exist.", "For the terrace site, saddle on the terrace, saddle of the descent by a hop, site at the step's foot, saddle along the step's foot and clean slab, the program warned in r²SCAN+rVV10 that it couldn't confirm the electronic state as the lowest.", "The clean slab is magnetic in r²SCAN+rVV10 (up to 0.63 μB on an atom), but not in PBEsol and RPBE. That magnetism may be an error of the functional, which its values then carry."]}, "run_times": ["r²SCAN+rVV10 relaxation of a bulk metal in the DFT code (1 atoms): 9 s on 8 vCPUs (AMD EPYC).", "r²SCAN+rVV10 relaxation of a clean slab (80 atoms): 2,379 s on 16 vCPUs (AMD EPYC).", "PBEsol relaxation of a bulk metal in the DFT code (1 atoms): 8 s on 8 vCPUs (AMD EPYC).", "PBEsol relaxation of a clean slab, 2 runs (80 atoms): 96 to 329 s each on 16 vCPUs (AMD EPYC).", "search for sites and paths on the learned potential PET-OMat-S v1.0.0 (81 atoms): 140 s on 8 vCPUs (AMD EPYC).", "PBEsol single points that steer the search in the DFT code, 7 runs (81 atoms): 149 to 345 s each on 16 vCPUs (AMD EPYC, AMD EPYC 9755, Intel Xeon).", "search for sites and paths on the learned potential PET-OMat-S v1.0.0, corrected to the DFT points so far, 3 runs (81 atoms): 129 to 310 s each on 8 vCPUs (AMD EPYC).", "PBEsol points that settle a minimum, and its search for lower states, in the DFT code, 3 runs (81 atoms): 355 to 735 s each on 16 vCPUs (AMD EPYC, Intel Xeon).", "PBEsol points that settle a saddle, and its search for lower states, in the DFT code, 4 runs (81 atoms): 369 to 625 s each on 16 vCPUs (AMD EPYC).", "PBEsol single point of a clean slab, with the search for lower states, in the DFT code (80 atoms): 294 s on 16 vCPUs (AMD EPYC).", "PBEsol states of a free atom in the DFT code (1 atoms): 26 s on 8 vCPUs (AMD EPYC).", "PBEsol single points for the adatom's vibrations in the DFT code, 6 runs (81 atoms): 428 to 1,800 s each on 16 vCPUs (AMD EPYC, Intel Xeon).", "r²SCAN+rVV10 single point of a clean slab, with the search for lower states, in the DFT code (80 atoms): 6,052 s on 16 vCPUs (Intel Xeon).", "r²SCAN+rVV10 states of a free atom in the DFT code (1 atoms): 152 s on 8 vCPUs (AMD EPYC).", "r²SCAN+rVV10 points that settle a minimum, and its search for lower states, in the DFT code, 3 runs (81 atoms): 1,919 to 5,233 s each on 16 vCPUs (AMD EPYC, Intel Xeon).", "r²SCAN+rVV10 points that settle a saddle, and its search for lower states, in the DFT code, 4 runs (81 atoms): 2,199 to 8,030 s each on 16 vCPUs (AMD EPYC, Intel Xeon).", "RPBE relaxation of a bulk metal in the DFT code (1 atoms): 8 s on 8 vCPUs (AMD EPYC).", "RPBE relaxation of a clean slab, 2 runs (80 atoms): 199 to 441 s each on 16 vCPUs (AMD EPYC).", "RPBE single point of a clean slab, with the search for lower states, in the DFT code (80 atoms): 369 s on 16 vCPUs (AMD EPYC).", "RPBE states of a free atom in the DFT code (1 atoms): 30 s on 8 vCPUs (AMD EPYC).", "RPBE points that settle a minimum, and its search for lower states, in the DFT code, 3 runs (81 atoms): 357 to 750 s each on 16 vCPUs (AMD EPYC, Intel Xeon).", "RPBE points that settle a saddle, and its search for lower states, in the DFT code, 4 runs (81 atoms): 596 to 2,434 s each on 16 vCPUs (AMD EPYC, Intel Xeon)."]}